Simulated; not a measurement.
{"formula": "LaTiIr", "space_group": "P4/nmm", "property": "magnetic ground state among collinear orders", "method": {"name": "r²SCAN", "program": "dft", "known_error": "On metals with no moment on V to Ni or in an f shell in our tests, it told rightly whether a magnet has a net moment or is an antiferromagnet in 4 of 7, gave moments to 7 of 18 that have no magnetic order, and made weak magnets' moments several times too large. Its competing phases and elements may have used any of our builds. Put on one zero, their energies agreed within 0.13 meV per atom in nine of ten, but about one magnetic run in fifty ended in another state."}, "notes": ["The values leave out spin–orbit coupling."], "values": {"magnetic_order": "none", "kind_of_order_is_decided_in_this_method": true, "net_moment_μB_per_formula_unit": 0.0}, "structure": {"origin_choice": 2, "cell": {"a": 4.482, "c": 6.667}, "sites": [["La", "2c", 0.25, 0.25, 0.3661], ["Ti", "2a", 0.75, 0.25, 0], ["Ir", "2c", 0.25, 0.25, 0.8108]], "relaxed_in": "r²SCAN", "starting_structure": "a calculated one from the Alexandria database"}, "ground_state": {"method": "r²SCAN", "program": "dft", "energy_above_hull_meV_per_atom": 15}, "notes_on_the_results": {"notes": ["No lower state came from starting with parallel or opposed spins."]}}